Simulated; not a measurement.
{"step": "TaCp(CO)* → Ta(Cp)* + CO*", "abbreviations": {"Cp": "cyclopentadienyl, C5H5"}, "face": "Al₃Ta(110)", "about": "Part of a network of reactions for the thermal atomic layer deposition of Al3Ta on itself. The slab was cut from the crystal at rev-vdW-DF2's lattice (a = 3.846, c = 8.550 Å), and is 8.1 Å thick, with its lowest 57% of atoms held and Al outermost. In rev-vdW-DF2 it had the lowest surface energy of 23 endings of 9 low-index faces that aren't polar, each in its smallest cell, at chemical potentials midway between those of the film's equilibria with its two neighbouring solids. In rev-vdW-DF2's tests of this slab with Cl, CO and an adatom, a finer k-mesh than the energies' moved an energy of adsorption by up to 0.01 eV (0.7%), a wider cell (where the site was the same) by 0.01 eV (0.6%), and more held layers by 0.04 eV (2.3%), where the percentages are of those energies' mean size.", "method": "Plane-wave PAW DFT in our DFT code. rev-vdW-DF2 made the structures and vibrations, from starts that learned potentials proposed, and r²SCAN+rVV10, optB88-vdW and RPBE are single points on those structures. optB88-vdW is close kin to rev-vdW-DF2, so their agreement shows little, and RPBE has no dispersion, so it binds large fragments too weakly. A star marks what is adsorbed. Each fragment is alone in its cell on a clean face, where a film that grows is crowded and rough. Energies are electronic, with no zero-point energy unless they say so. The slab is Al66Ta18, with its lowest 48 atoms held, in a cell of 1.40 nm² by 25 Å, with a dipole correction. Its k-mesh is 2×2 shifted for structures and 3×3 for energies, which are extrapolated from a Gaussian smearing of 0.2 eV. Each energy had a search for lower electronic states. rev-vdW-DF2's also tested for a magnet, and the other methods have spin only where it found one. Wavenumbers are with the slab held still, so by the reduced mass the stretch of a bond to one of its atoms is too low, by up to about half where that atom is much the lighter. Reactants and products are each at their lowest found, and apart, from runs that aren't among those timed here. Atoms count as bonded within 1.22 times the sum of their covalent radii plus 0.1 Å, and hollows of different stacking aren't told apart.", "search": "The learned potential PET-MAD began 18 scans and 40 guesses with the bonds half made, and refined the lowest, which it also tried at 24 other places. Another learned potential climbed from 32 copies of the lowest tops. DFT tried 4 of the lowest paths, and a lower one may exist. Moves between sites and conformers are taken to be faster than the step. One calculator jumped between all these structures, which is the likely cause of any warning on its trajectory's energy.", "known_errors": ["Against 15 barriers of small molecules on Ru, Rh, Ir and NiAl, derived from measurements (three are those of functionals that match molecular beams, one of them RPBE), the mean absolute error was 0.41 eV (46% of the mean size) in rev-vdW-DF2, 0.50 (55%) in r²SCAN+rVV10, 0.35 (39%) in optB88-vdW and 0.16 (18%) in RPBE. On average rev-vdW-DF2 put the 7 from the gas 0.56 eV (77%) too low, the 5 splittings on the surface 0.29 eV (31%) too low and the 3 recombinations 0.28 eV (22%) too high. In rev-vdW-DF2, 29 differences between them of over 0.2 eV (0.87 on average) were 58% off, and 86% had the right sign. So rev-vdW-DF2 missed our pass mark (0.2 eV and 25%, with differences under 50% off and 85% right in sign). RPBE met it. Trends between faces are barely tested. No measured case had a halogen, a precursor or a large ligand, or was on Mo or a silicide.", "In all 26 whole reactions that were checked against tabulated enthalpies (of metal halides, carbonyls and RuO₄), all four methods put the way from the gaseous precursor to the film too far uphill, by a mean 1.6 to 1.9 eV a molecule (47% to 57% of the mean size). Their spread doesn't show this error, and how it's shared among the steps is unknown.", "A random 162 steps were searched again on PET-MAD alone, about three times as hard and from another seed. In rev-vdW-DF2 its top was over 0.1 eV lower (about 14% of a typical barrier) in 24, and that much higher in 11. Only 10 of the lower ones were converged saddles that lead to the products, and those were at most 0.5 eV lower.", "As a test of the program alone, VASP made r²SCAN+rVV10 single points on the same structures for 1099 steps of smaller fragments without spin. Its barriers differed from our DFT code's by a mean 0.004 eV (0.6% of their mean size), and by at most 0.03."], "outcome": "The top is a saddle that was converged on DFT's forces, with a negative curvature along its mode. DFT relaxations from its two sides gave the structures before and after it. Those could stop at 0.05 eV/Å, so either may be a shelf and no true minimum.", "top_above_the_reactants_eV": {"rev-vdW-DF2": 1.67, "r²SCAN+rVV10": 1.86, "optB88-vdW": 1.68, "RPBE": 1.67, "range": "0.19 eV, 11% of their mean size (0.19 eV without RPBE)"}, "reaction_energy_eV": {"rev-vdW-DF2": 1.15, "r²SCAN+rVV10": 1.24, "optB88-vdW": 1.17, "RPBE": 0.85, "range": "0.39 eV, 35% of their mean size (0.09 eV without RPBE)", "signs": "agree"}, "rates": {"about": "By transition-state theory, at kT/h over the highest in free energy of the top and the two sides, with no tunnelling, diffusion or count of equivalent paths. Where two fragments meet, a constant is per site, and is to be multiplied by both coverages. The adsorbate's atoms vibrate harmonically on a rigid slab, with imaginary modes and those under 50 cm⁻¹ raised to that, which understates the entropy of what is loosely bound.", "°C": [200, 300, 400], "forward": {"rev-vdW-DF2_zero_point_change_to_the_top_eV": -0.03, "rev-vdW-DF2_prefactor_over_the_top_at_300_°C_per_s": "1.6e+13", "log10_rate_constant_per_s": {"rev-vdW-DF2": [-4.4, -1.3, 0.9], "r²SCAN+rVV10": [-6.3, -2.9, -0.4], "optB88-vdW": [-4.4, -1.3, 0.9], "RPBE": [-4.3, -1.2, 1.0], "range": [2.0, 1.7, 1.4], "range_without_RPBE": [1.9, 1.6, 1.3]}}, "backward": {"rev-vdW-DF2_zero_point_change_to_the_top_eV": -0.02, "rev-vdW-DF2_prefactor_over_the_top_at_300_°C_per_s": "1.0e+12", "log10_rate_constant_per_s": {"rev-vdW-DF2": [6.7, 7.6, 8.3], "r²SCAN+rVV10": [5.7, 6.8, 7.5], "optB88-vdW": [6.8, 7.7, 8.3], "RPBE": [3.5, 5.0, 6.0], "range": [3.3, 2.7, 2.3], "range_without_RPBE": [1.1, 0.9, 0.8]}}}, "in_rev-vdW-DF2": {"apart": {"TaCp(CO)*": "Ta to 5 Al and 1 Ta; C to 2 Al and 1 Ta; O to 1 Al", "Ta(Cp)*": "Ta to 5 Al", "CO*": "C to 1 Ta"}, "along_the_path": {"before": {"eV_against_the_top_on_the_structures_mesh": -0.1, "parting_Ta1–O13_Å": 2.33, "bonded": "Ta to 5 Al and 1 Ta; C to 3 Al and 1 Ta"}, "top": {"eV_against_the_top_on_the_structures_mesh": 0.0, "parting_Ta1–O13_Å": 2.76, "bonded": "Ta to 5 Al and 1 Ta; C to 3 Al and 1 Ta"}, "after": {"eV_against_the_top_on_the_structures_mesh": -0.52, "parting_Ta1–O13_Å": 4.73, "bonded": "Ta to 5 Al and 1 Ta; C to 1 Ta"}}, "at_the_top": {"bonds_to_the_slab_Å": {"Ta1–Al(s)": [2.68, 2.68, 3.05, 3.13, 3.13], "Ta1–Ta(s)": [2.73], "C12–Ta(s)": [2.03], "C12–Al(s)": [2.37, 2.4, 2.4]}, "own_bonds_Å": {"Ta1–C2": 2.4, "Ta1–C4": 2.43, "C2–C4": 1.42, "Ta1–C6": 2.42, "C4–C6": 1.43, "Ta1–C8": 2.42, "C6–C8": 1.43, "Ta1–C10": 2.4, "C2–C10": 1.43, "C8–C10": 1.42, "C12–O13": 1.24}, "bader_charge_e": -1.66, "bader_charges_e": {"Ta1": 0.4, "C2": -0.14, "C4": -0.15, "C6": -0.18, "C8": -0.15, "C10": -0.15, "C12": -0.42, "O13": -1.18}, "work_function_eV": {"clean": 4.01, "with_it": 3.81}, "d_band_centre_of_the_bonded_atoms_when_clean_eV": 0.47, "largest_move_of_a_slab_atom_Å": 0.28, "wavenumbers_cm-1": "102i 17 57 62 90 123 124 155 292 293 316 387 408 449 578 581 765 780 792 816 822 858 867 985 999 1045 1049 1101 1240 1341 1352 1402 1412 1449 3121 3136 3142 3151 3161", "structure_Å": "Ta1 0.00 0.00 1.26; C2 0.34 -0.66 3.55; H3 1.21 -1.24 3.81; C4 -0.93 -1.18 3.18; H5 -1.21 -2.23 3.13; C6 -1.79 -0.07 2.89; H7 -2.84 -0.13 2.59; C8 -1.06 1.13 3.13; H9 -1.45 2.14 3.05; C10 0.26 0.77 3.52; H11 1.06 1.46 3.77; C12 3.42 0.00 0.63; O13 2.73 0.01 1.67; Ta(s) -0.79 0.00 -1.35; Al(s) 1.86 0.00 -1.16; Al(s) 0.76 -2.33 0.17; Al(s) -1.99 2.07 0.01; Al(s) -1.99 -2.07 0.01; Al(s) 0.76 2.32 0.17; Ta(s) 4.58 0.00 -1.04; Al(s) 3.46 2.33 0.06; Al(s) 3.46 -2.33 0.06"}}, "run_times": ["a search for a fragment's poses with the learned potential PET-MAD (97 atoms): 1,041 s on 16 vCPUs (AMD EPYC).", "a search for a step's saddles with the learned potential PET-MAD (97 atoms): 1,655 s on 16 vCPUs (Intel Xeon).", "rev-vdW-DF2 search for a saddle and its ends in our DFT code, with the learned potential PET-MAD choosing the steps, 2 runs (97 atoms): 876 to 3,957 s each on 16 vCPUs (AMD EPYC, Intel Xeon).", "rev-vdW-DF2 relaxation of a slab in our DFT code (84 atoms): 35 s on 16 vCPUs (AMD EPYC).", "rev-vdW-DF2 single point on a slab in our DFT code, with a search for lower electronic states, 3 runs (84 to 97 atoms): 18 to 240 s each on 16 vCPUs (AMD EPYC).", "r²SCAN+rVV10 single point on a slab in our DFT code, with a search for lower electronic states, 2 runs (84 to 97 atoms): 126 to 171 s each on 16 vCPUs (AMD EPYC).", "optB88-vdW single point on a slab in our DFT code, with a search for lower electronic states, 2 runs (84 to 97 atoms): 29 to 165 s each on 16 vCPUs (AMD EPYC, Intel Xeon).", "RPBE single point on a slab in our DFT code, with a search for lower electronic states, 2 runs (84 to 97 atoms): 28 to 125 s each on 16 vCPUs (AMD EPYC, Intel Xeon).", "searches for saddles and their ends with a learned potential, and not DFT (97 atoms): 29 s on one shared H100.", "rev-vdW-DF2 force constants of an adsorbate by finite differences in our DFT code, 3 runs (97 atoms): 394 to 1,011 s each on 16 vCPUs (AMD EPYC, Intel Xeon)."]}